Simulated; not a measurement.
{"film": "amorphous In–Zn oxide (In:Zn = 5:1)", "defect": "one N in place of an O", "series": "N atoms in place of O in amorphous In–Zn oxide (In:Zn = 5:1), from site to site", "method": "Plane-wave PAW DFT in our DFT code, at the one k-point (¼, ¼, ¼) and at the film's own fixed lattice. r²SCAN found the structures, with the middle of a smooth cutoff at 330 eV in the searches and then at 540 eV. HSE06, DD-PBE0 and HISS are single points at those structures, at 510 eV. DD-PBE0 has 1/ε∞ = 0.244 of exact exchange, by the film's calculated ε∞, and HISS is a double range-separated hybrid. An even number of electrons was relaxed without spin, and then tested for a lower magnetic state in r²SCAN, but not in the hybrids. \"HSE06, relaxed\" is no single point, but has each structure converged again in HSE06. At each charge DFT relaxed starting structures about the site. Where a first round of those gave a form of the wanted sort, with an even number of electrons, a learned potential proposed more. The lowest form of that sort was taken, which needn't be the lowest in the cell. Where hops were searched, it then settled, step by step, into any lower minimum that it reaches with its charge kept, either over less than 0.2 eV or, if that minimum is no hop away, by a way no higher than its lowest hop. The film wasn't annealed about it. At −1 it's the ion N³⁻ at the chosen O's site, or within 2.5 Å of it. At 0 that N has one hole, and at +1 it's bonded to a neighbouring O, wherever the two then lie. A lone N with two holes, or one that is bonded to several O, wasn't searched. A single hole counts as trapped if two atoms have at least 0.45 of its spin in r²SCAN, by Hirshfeld's moments. r²SCAN tends to spread a hole, and to distort the film too little about it. It may find none where a hybrid would, and the hybrids' single points may bind one too weakly. That, or a missed form, would make the correlation energy U too low. A formation energy has the Fermi level at the same method's conduction edge, counts N from ½N₂ and O from ½O₂ at rest, and has Kumagai and Oba's correction for a charge's images. A level (q/q′) is the Fermi level at which those charges' lowest forms tie. Unless they say otherwise, levels are counted from the same method's conduction edge in the perfect cell, with its atoms at rest, so a positive one is in the band. The valence edge is that cell's highest filled level, and a level under it means that the holes would rather be in the band. Two charges' forms may lie at different places, and what is calculated from both then includes the energy of that move. The edges are from a 2×2×2 mesh through Γ. Electrons that spread over more than a quarter of the atoms are the band's, and give no value. Atoms' charges and spins, lengths and harmonic wavenumbers are r²SCAN's, the last with all but the defect's own atoms held. A free energy adds the ideal gases, those atoms' modes and an O₂'s spin states, less the chosen O's three modes for each O of the film that those atoms include or replace, and no other change in the film's vibrations or edges. To see whether the glass itself had relaxed, each of r²SCAN's forms was undone and relaxed, which can miss a gain. A form one hop away wasn't, and may include one. It's the end of a hop that was recorded, and others may end lower. In, Ga and Zn count as bonded to O, F or N within 2.65, 2.35 and 2.5 Å, and to Cl within 0.35 more. Two anions are bonded within 2.1 Å, or 2.3 with Cl. A metal's count of O leaves out an added O₂. Its bond to O is broken or made if it passes that length by 0.15 Å on both sides. Coordinates are in Å from the middle of the defect's anions, or from the O that has most of a lone hole, as are a form's distances to the chosen site and to other forms. The film's change leaves out any atom that is added or taken out, with its bonds.", "film's_making": "The film is modelled by 7 cubic, periodic and stoichiometric cells of 174 atoms, with no surface and no hydrogen of their own. A learned potential cooled each from a melt, at 30 K/ps from 1,900 to 700 K, at no pressure. Most compositions were cooled more slowly, but those like this one then tend to crystallise. 1 more of this film's cells was dropped for beginning to crystallise. r²SCAN relaxed the cells to zero pressure, though a cube keeps a shear stress of about 1 GPa, and aged them: it put a vacancy (neutral, and +2) or a proton at each O, or a hydride beside each metal atom, relaxed, undid that and relaxed again, and kept any form that was over 0.04 eV lower with no O–O or metal–metal bond. A wider search can still find lower ones. A sputtered or ALD film isn't made so, and its structure may differ.", "known_errors": "At 30 sites of ten such defects in three compositions, r²SCAN's search was repeated with up to twice the starts and other random shakes. Of their 55 forms, 51 kept their energy within 0.05 eV. The other four differed by 0.3 to 0.5 eV (20 to 35% of r²SCAN's mean gap), two each way, so a search can miss a lower form. In cells four times as large, relaxed again in r²SCAN at the lower cutoff and with no new search, 55 formation energies moved by 0.13 eV, and 39 levels by 0.12 (root mean squares; both about 9% of that gap). Those of charged added O, of two holes and of two trapped electrons moved by up to 0.5. At the same structures, 16 r²SCAN levels differed in VASP by 0.04 eV, and 47 formation energies by 0.08 (root mean squares; 3 and 6% of that gap). From each method's conduction edge, 27 two-electron levels of added O, and of N, F or Cl in an O's place, lay on average 0.60 eV higher in r²SCAN than in the RPA with G₀W₀'s edge, and 0.42 higher in HSE06 (20 and 14% of G₀W₀'s gap). DD-PBE0's and HISS's differed from the RPA's by 2 and 4% of it (root mean squares).", "lab_check": "No energy or level of this defect in an amorphous film was compared with a measurement, so those and their trends with composition are unchecked. In crystals, the enthalpies of making Zn₃N₂, GaN and InN from their metals' oxides and N₂, with O₂ given off, were compared with measured ones, at 298 K and with r²SCAN's harmonic modes. HSE06's were 8% too low (0.39 eV for each N; a root mean square), which misses our bar of 0.2 eV, DD-PBE0's 8%, r²SCAN's 6% and HISS's 3%. HSE06's changes between metals were off by 22% of the measured changes, within our bar of 50%. In crystalline ZnO, the (0/−1) level's depth under the conduction edge was compared with a measured optical threshold. HSE06's was 45% too shallow (0.95 eV), which misses our bar of 0.3 eV, r²SCAN's 72%, DD-PBE0's 30% and HISS's 27%, though a threshold can overstate a level's depth. There HSE06 puts most of the neutral form's hole on N, as is observed. The level's change between oxides is unchecked. HSE06's gap of amorphous InGaZnO₄ is 21% under measured ones, and DD-PBE0's and HISS's are 8 to 9% over.", "cell": {"atoms": "In60 Zn12 O102", "side_Å": 13.31, "film's_density_g/cm³": 6.63}, "site": "cell 2, site 88 (InZn2), an O that was chosen at random, apart from its cell's others", "that_O_in_the_perfect_film": {"its_metals_(and_how_many_O_each_has)": "Zn at 1.86 Å (4 O), Zn at 1.98 Å (4 O), In at 2.04 Å (5 O)", "Bader_charge_e": -1.28, "electron's_potential_energy_over_the_mean_at_O_eV": 0.45, "atoms_within_3.5_Å_of_it_xyz": "O 0.00 0.00 0.00; Zn -0.51 1.78 0.19; Zn -1.10 -0.23 -1.63; In 1.67 -0.77 0.87; O -1.55 -2.08 -1.38; O -2.38 1.60 1.00; O 2.97 -0.74 -0.74; O 0.36 -0.34 -3.14; O -0.23 2.91 -1.42; O -1.97 -1.94 1.73; O 1.10 -1.54 2.70; O -2.58 1.18 -1.79"}, "cell's_gap_eV": {"r²SCAN": 0.89, "HSE06": 1.91, "DD-PBE0": 2.54, "HISS": 2.81, "HSE06, relaxed": 1.98}, "calculated_static_permittivity_in_the_correction": 15.4, "charges": [{"charge": "+1", "starting_structures": "33, of which 3 shared their charge with a band, or had no bond to hold it", "it_is": "N bonded to an O", "bonds": ["O–N at 1.532 Å"], "its_anions": [{"atom": "O", "its_metals_(and_how_many_O_each_has)": "In at 2.19 Å (5 O), In at 2.36 Å (6 O), In at 2.57 Å (5 O)", "Bader_charge_e": -0.89}, {"atom": "N", "its_metals_(and_how_many_O_each_has)": "Zn at 1.94 Å (3 O), Zn at 2.07 Å (3 O), In at 2.13 Å (4 O)", "Bader_charge_e": -0.86}], "from_the_chosen_site_Å": 1.29, "film's_change": {"furthest_move": "O by 1.22 Å", "move_over_0.5_Å": "5 O", "bonds_broken": "6 In–O", "bonds_made": "4 In–O"}, "atoms_within_3.5_Å_xyz": "O -0.49 -0.42 0.41; N 0.49 0.42 -0.41; Zn 0.19 2.34 -0.34; Zn -0.24 0.46 -2.35; In 2.44 -0.08 0.29; In -2.53 0.36 0.64; In 0.02 -0.26 2.71; O -0.72 -1.39 -2.29; In -0.61 -2.71 -0.76; O -1.67 2.34 0.45; O 1.94 -0.74 2.24; O -1.82 1.84 -2.35", "its_own_atoms'_wavenumbers_cm⁻¹": [733, 634, 487, 396, 322, 298], "highest_filled_Kohn–Sham_level,_where_it's_over_the_valence_edge_and_lies_at_the_defect,_from_the_conduction_edge_eV": {"r²SCAN": -0.68, "HSE06": -1.61, "DD-PBE0": -2.25, "HISS": -2.49, "HSE06, relaxed": -1.53}, "formation_energy_eV": {"r²SCAN": 4.67, "HSE06": 4.74, "DD-PBE0": 5.03, "HISS": 5.3, "HSE06, relaxed": 4.75}, "of_which_the_images'_correction_in_r²SCAN_eV": 0.1, "to_add_for_a_free_energy_eV": {"against": "1 bar of N₂ and 0.2 bar of O₂", "100 °C": -0.04}}, {"charge": "0", "starting_structures": "8, of which 1 shared their charge with a band, or had no bond to hold it", "its_anions": [{"atom": "N", "its_metals_(and_how_many_O_each_has)": "Zn at 1.87 Å (3 O), Zn at 1.98 Å (3 O), In at 2.09 Å (4 O)", "Bader_charge_e": -1.11, "spin": 0.8}], "atoms_with_at_least_0.1_of_the_hole's_spin": [{"atom": "N", "its_metals_(and_how_many_O_each_has)": "Zn at 1.87 Å (3 O), Zn at 1.98 Å (3 O), In at 2.09 Å (4 O)", "Bader_charge_e": -1.11, "spin": 0.8, "is_the_defect's_own_atom": true}], "from_the_chosen_site_Å": 0.11, "film's_change": {"furthest_move": "O by 0.65 Å", "move_over_0.5_Å": "1 O", "bonds_made": "1 In–O"}, "atoms_within_3.5_Å_xyz": "N 0.00 0.00 0.00; Zn -0.53 1.78 0.27; Zn -1.19 -0.27 -1.56; In 1.64 -0.84 0.99; O -1.70 -2.11 -1.30; O -2.41 1.56 1.06; O 2.92 -0.77 -0.66; O 0.31 -0.40 -3.06; O -0.30 2.93 -1.35; O -1.98 -1.96 1.80; O -2.67 1.15 -1.73; O 1.08 -1.57 2.86", "formation_energy_eV": {"r²SCAN": 4.29, "HSE06": 4.37, "DD-PBE0": 4.37, "HISS": 4.4, "HSE06, relaxed": 4.39}}, {"charge": "−1", "starting_structures": "25", "it_is": "a nitride ion", "its_anions": [{"atom": "N", "its_metals_(and_how_many_O_each_has)": "Zn at 1.88 Å (3 O), Zn at 1.97 Å (3 O), In at 2.05 Å (3 O), In at 2.35 Å (5 O)", "Bader_charge_e": -1.48}], "from_the_chosen_site_Å": 0.92, "film's_change": {"furthest_move": "O by 0.70 Å", "move_over_0.5_Å": "2 O and 1 In", "bonds_broken": "1 In–O", "bonds_made": "3 In–O"}, "atoms_within_3.5_Å_xyz": "N 0.00 0.00 0.00; Zn -0.82 1.56 0.66; Zn -1.66 -0.46 -0.96; In 1.09 -0.77 1.55; In 1.56 -0.70 -1.61; O -0.34 -0.67 -2.65; O 2.43 -1.39 0.09; O -0.78 2.88 -0.88; O -2.15 -2.31 -0.65; O -2.76 1.22 1.57; O -3.13 0.94 -1.19", "its_own_atoms'_wavenumbers_cm⁻¹": [693, 560, 330], "highest_filled_Kohn–Sham_level,_where_it's_over_the_valence_edge_and_lies_at_the_defect,_from_the_conduction_edge_eV": {"r²SCAN": -0.11, "HSE06": -0.9, "DD-PBE0": -1.53, "HISS": -1.62, "HSE06, relaxed": -1.02}, "formation_energy_eV": {"r²SCAN": 4.89, "HSE06": 4.76, "DD-PBE0": 4.49, "HISS": 4.62, "HSE06, relaxed": 4.74}, "of_which_the_images'_correction_in_r²SCAN_eV": 0.07, "to_add_for_a_free_energy_eV": {"against": "1 bar of N₂ and 0.2 bar of O₂"}}], "between_the_charges'_forms_in_r²SCAN_Å": {"+1 and 0": 1.4, "+1 and −1": 2.2, "0 and −1": 0.8}, "levels_from_the_conduction_edge_eV": {"(+1/−1)": {"r²SCAN": 0.11, "HSE06": 0.01, "DD-PBE0": -0.27, "HISS": -0.34, "HSE06, relaxed": 0.0}, "(+1/0)": {"r²SCAN": -0.38, "HSE06": -0.37, "DD-PBE0": -0.66, "HISS": -0.89, "HSE06, relaxed": -0.36}, "(0/−1)": {"r²SCAN": 0.6, "HSE06": 0.39, "DD-PBE0": 0.12, "HISS": 0.21, "HSE06, relaxed": 0.35}}, "those_levels_over_the_valence_edge_eV": {"(+1/−1)": {"r²SCAN": 1.0, "HSE06": 1.92, "DD-PBE0": 2.27, "HISS": 2.47, "HSE06, relaxed": 1.98}, "(+1/0)": {"r²SCAN": 0.51, "HSE06": 1.54, "DD-PBE0": 1.88, "HISS": 1.92, "HSE06, relaxed": 1.62}, "(0/−1)": {"r²SCAN": 1.49, "HSE06": 2.3, "DD-PBE0": 2.66, "HISS": 3.02, "HSE06, relaxed": 2.34}}, "correlation_energy_U,_the_second_electron's_level_less_the_first's_eV": {"r²SCAN": 0.98, "HSE06": 0.76, "DD-PBE0": 0.78, "HISS": 1.11, "HSE06, relaxed": 0.71}, "stablest_of_these_charges_at_the_conduction_edge,_before_any_hop": {"r²SCAN": "0", "HSE06": "0", "DD-PBE0": "0", "HISS": "0", "HSE06, relaxed": "0"}, "those_methods_agree_on_it": true, "formation_energy_of_this_site's_bare_vacancy,_before_any_settling_elsewhere,_by_charge_eV": {"+2": {"r²SCAN": 2.62, "HSE06": 2.64, "DD-PBE0": 3.21, "HISS": 3.54, "HSE06, relaxed": 2.72}, "0": {"r²SCAN": 2.21, "HSE06": 2.02, "DD-PBE0": 2.02, "HISS": 2.33, "HSE06, relaxed": 2.05}}, "energy_of_filling_it_from_½N₂,_with_electrons_at_the_conduction_edge_eV": {"from charge 0 to −1": {"r²SCAN": 2.69, "HSE06": 2.74, "DD-PBE0": 2.47, "HISS": 2.28, "HSE06, relaxed": 2.7}, "from charge +2 to −1": {"r²SCAN": 2.28, "HSE06": 2.12, "DD-PBE0": 1.28, "HISS": 1.08, "HSE06, relaxed": 2.02}}, "notes": ["At charge −1, in r²SCAN, the highest filled level lies over the conduction edge or within 0.3 eV of it, so in a larger cell the band may take its electrons."], "note_on_the_runs": "A run of rough relaxations has up to four, with the time of all and the steps of the longest.", "run_times": ["rough r²SCAN relaxations of a search, in our DFT code, 33 runs (174 atoms): 175 to 2,267 s each on 4 vCPUs (AMD EPYC, Intel Xeon).", "relaxations with a learned potential, and not DFT, 2 runs (174 atoms): 6 to 8 s each on one shared H100.", "r²SCAN relaxation and single point, in our DFT code, 6 runs (174 atoms): 211 to 526 s each on 8 vCPUs (AMD EPYC, AMD EPYC 9755).", "single points in HSE06, DD-PBE0, HISS, with the search for lower states, in our DFT code, 3 runs (174 atoms): 41 to 94 s each on one H100.", "HSE06 relaxation and single point, in our DFT code, 3 runs (174 atoms): 29 to 48 s each on one H100.", "r²SCAN force constants by finite differences, in our DFT code, 3 runs (174 atoms): 210 to 508 s each on 8 vCPUs (AMD EPYC).", "the molecule N₂ in each method, with its modes, in our DFT code (2 atoms): 167 s on 8 vCPUs (AMD EPYC).", "the molecule O₂ in each method, in our DFT code (2 atoms): 76 s on one H200.", "rough r²SCAN relaxations of a search, in our DFT code (174 atoms): 39 s on 8 vCPUs (AMD EPYC).", "single points in HSE06, DD-PBE0, HISS, with the search for lower states, in our DFT code (174 atoms): 1,539 s on 16 vCPUs (Intel Xeon).", "HSE06 relaxation and single point, in our DFT code (174 atoms): 1,966 s on 16 vCPUs (Intel Xeon).", "single points in r²SCAN, HSE06, DD-PBE0, HISS, with the search for lower states, in our DFT code (174 atoms): 3,506 s on 32 vCPUs (AMD EPYC).", "single points in HSE06, with the search for lower states, in our DFT code (174 atoms): 49 s on one H100."]}